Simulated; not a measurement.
{"formula": "WIrB4", "space_group": "P-6m2", "property": "electric field gradients and quadrupole couplings", "method": {"name": "r²SCAN", "program": "dft", "known_error": "These runs use's own PAW data, which differ from the ground state's."}, "notes": ["The gradients are for atoms at rest. Vzz is the tensor's principal value of largest size. A coupling is the size of eQVzz/h, for the isotope's tabulated quadrupole moment Q (Stone, IAEA, INDC(NDS)-0833, 2021). A site's number counts its element's sites in the structure's order.", "Spin–orbit coupling is left out, which can move the gradients at and beside W and Ir. In our tests it moved some heavy elements' by next to nothing, and Bi's in Bi₂Se₃ by over half.", "We haven't compared a gradient at W with measurement, so the known error doesn't cover it."], "caution": "Some of these results are doubtful; see the notes after them.", "values": {"sites": {"W": {"Vzz_1e21_V_per_m2": -29.0, "asymmetry": 0.0}, "Ir": {"Vzz_1e21_V_per_m2": -19.3, "asymmetry": 0.0, "Vzz_axis": "along c (towards a neighbouring B)", "isotope": "191Ir", "quadrupole_coupling_size_MHz": 380, "highest_NQR_line_MHz": 190}, "B1": {"Vzz_1e21_V_per_m2": -0.51, "asymmetry": 0.0, "isotope": "11B", "quadrupole_coupling_size_MHz": 0.501, "highest_NQR_line_MHz": 0.25}, "B2": {"Vzz_1e21_V_per_m2": -0.08, "asymmetry": 0.0, "isotope": "11B", "quadrupole_coupling_size_MHz": 0.081, "highest_NQR_line_MHz": 0.041}}}, "structure": {"cell": {"a": 2.954, "c": 7.444}, "sites": [["W", "1a", 0, 0, 0], ["Ir", "1d", "1/3", "2/3", 0.5], ["B", "2g", 0, 0, 0.2965], ["B", "2h", "1/3", "2/3", 0.2052]], "relaxed_in": "r²SCAN", "starting_structure": "a calculated one, made by putting other elements into a structure from the Materials Project or the Crystallography Open Database and relaxing it with the learned potential PET-OMat"}, "ground_state": {"method": "r²SCAN", "program": "dft", "energy_above_hull_meV_per_atom": 59, "magnetic_order": "none"}, "notes_on_the_results": {"notes": ["By Löwdin's projections in the DFT code, Ir's d orbitals hold 7.67 electrons, and dxy + dx²−y² − (dxz + dyz)/2 − dz² is +0.44, with z along the axis of Vzz. These counts move charge from anions to cations, so they compare only between sites with like neighbours, and to about 0.03 electron. A positive imbalance makes Vzz more positive, but uneven p orbitals, which aren't counted, often outweigh it.", "The gradient at Ir is less sure than the known error says.", "At W, B1 and B2, a coarser mesh of k-points may change the gradient by up to a quarter, or by 0.04 × 10²¹ V/m² where it is small."]}, "run_times": {"this_property": ["r²SCAN single point with electric field gradients (6 atoms, 8,624 k-points): 53 s on 4 vCPUs (Intel Xeon).", "r²SCAN single point with electric field gradients on a coarser k-mesh as a check (6 atoms, 3,969 k-points): 16 s on 4 vCPUs (Intel Xeon).", "r²SCAN single point (6 atoms, 2,023 k-points): 10 s on 4 vCPUs (AMD EPYC).", "Together these used 5.3 vCPU-minutes."]}}